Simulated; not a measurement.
{"formula": "Ba4TiIr3O12", "space_group": "R-3m", "property": "relaxed structure and formation energy", "method": {"name": "r²SCAN", "program": "our DFT code", "known_error": "On oxides and halides in our tests, it missed measured formation enthalpies by 0.07 eV per atom and volumes by 1% on average. Its competing phases and elements may have used any of our builds. Put on one zero, their energies agreed within 0.13 meV per atom in nine of ten, but about one magnetic run in fifty ended in another state."}, "notes": ["A learned potential took the relaxation's first steps, and DFT finished it. No distortion of lower symmetry was looked for, except any that an order of spins or orbitals brings, so the crystal may be unstable against one.", "The values with spin–orbit coupling rest on a further run, with no atom moved and the spins started along c. All the others leave it out. In our tests on six compounds, our DFT code and VASP differed by 0.01 eV per atom on average in the coupling's effect on the formation energy.", "The hull is built from a list of measured and predicted phases of these elements, in the same method. Most of those were relaxed by a learned potential and then loosely by DFT, which in a few left the potential's cell as it was.", "In our tests the cohesive energies of 22 transition metals missed by 0.4 eV per atom on average, and a compound carries its elements' errors in proportion.", "The states at the Fermi level are averaged over about 0.1 eV.", "A label such as Ba1 counts that element's sites, in the structure's order.", "Our list of phases has no other structure of this formula, so none was compared.", "Without a U, r²SCAN can turn an insulating oxide or halide with moments into a metal.", "r²SCAN can give a metal moments that are too large, or that the real one lacks, and can choose the wrong order."], "caution": "Some of these results are doubtful; see the notes after them.", "values": {"formation_energy_eV_per_atom": -2.244, "energy_above_hull_meV_per_atom": 0, "cohesive_energy_eV_per_atom": 5.66, "band_gap_eV": 0.0, "states_at_fermi_level_per_eV_per_atom": 0.33, "unenhanced_sommerfeld_coefficient_mJ_per_K2_per_mol_of_atoms": 0.78, "density_g_per_cm3": 8.37, "volume_Å3_per_atom": 13.55, "magnetic_order": "ferromagnetic", "kind_of_order_is_decided_in_this_method": false, "net_moment_μB_per_formula_unit": 0.69, "formation_energy_with_spin_orbit_eV_per_atom": -2.258, "band_gap_with_spin_orbit_eV": 0.0, "states_at_fermi_level_with_spin_orbit_per_eV_per_atom": 0.4, "dimensions_of_bonding": 3, "is_polar": false, "nearest_neighbours_Å": {"Ti–O": 1.98, "Ir–O": 2.01, "Ba–O": 2.82}, "neighbours": {"Ba1": "12 O (6 at 2.87 and 6 at 2.97 Å) [BaO₁₂ anticuboctahedron]", "Ba2": "12 O (3 at 2.82, 6 at 2.87 and 3 at 2.92 Å) [BaO₁₂ cuboctahedron]", "Ti": "6 O at 1.98 Å [TiO₆ octahedron]", "Ir1": "6 O at 2.02 Å and 2 Ir at 2.53 Å [IrO₆ octahedron, angles 85 to 95°]", "Ir2": "6 O (3 at 2.01 and 3 at 2.03 Å) and 1 Ir at 2.53 Å [IrO₆ octahedron, angles 85 to 93°]", "O1": "2 Ir at 2.02 and 2.03 Å (77° apart) and 4 Ba (1 at 2.82, 2 at 2.87 and 1 at 2.97 Å)", "O2": "1 Ti at 1.98 Å, 1 Ir at 2.01 Å (Ti–O–Ir 179°) and 4 Ba (2 at 2.87, 1 at 2.92 and 1 at 2.97 Å)"}, "shortest_distances_of_other_pairs_Å": {"Ba–Ir": 3.45, "Ba–Ti": 3.55, "Ti–Ir": 3.99}, "lowest_mixture_of_other_formulas": [{"formula": "Ba3TiIr2O9", "space_group": "P6_3/mmc", "share_of_atoms": 0.75, "formation_energy_eV_per_atom": -2.378, "structure_is_by_analogy": true}, {"formula": "BaIrO3", "space_group": "Pnma", "share_of_atoms": 0.25, "formation_energy_eV_per_atom": -1.826, "structure_is_from": "our own calculations"}], "energy_above_that_mixture_meV_per_atom": -4}, "structure": {"cell": {"a": 5.739, "c": 28.5}, "sites": [["Ba", "6c", 0, 0, 0.1261], ["Ba", "6c", 0, 0, 0.2888], ["Ti", "3a", 0, 0, 0], ["Ir", "3b", 0, 0, 0.5], ["Ir", "6c", 0, 0, 0.4113], ["O", "18h", 0.1593, 0.8407, 0.456], ["O", "18h", 0.1641, 0.8359, 0.0392]], "relaxed_in": "r²SCAN", "before_relaxation": {"source": "a guess, made by putting other elements into another crystal's structure, and relaxing or resizing it with learned potentials", "space_group": "R-3m", "cell": {"a": 5.746, "c": 28.435}, "sites": [["Ba", "6c", 0, 0, 0.126], ["Ba", "6c", 0, 0, 0.2892], ["Ti", "3a", 0, 0, 0], ["Ir", "3b", 0, 0, 0.5], ["Ir", "6c", 0, 0, 0.4119], ["O", "18h", 0.1604, 0.8396, 0.4561], ["O", "18h", 0.1639, 0.8361, 0.0396]]}}, "notes_on_the_results": {"notes": ["Its moments are too faint for the states to be ranked, so the kind of order isn't decided.", "Through its 12 O, Ba1 shares faces with 7 Ba, 1 Ti and 6 Ir, and corners with 9 Ba and 3 Ir. Through its 12 O, Ba2 shares faces with 7 Ba, 3 Ti and 4 Ir, and corners with 9 Ba and 3 Ir. Through its 6 O, Ti shares faces with 8 Ba, and corners with 6 Ir. Through its 6 O, Ir1 shares faces with 6 Ba and 2 Ir, and corners with 6 Ba. Through its 6 O, Ir2 shares faces with 7 Ba and 1 Ir, and corners with 3 Ba and 3 Ti.", "The formation energy is relative to bcc Ba, ω-Ti (lower in r²SCAN than its usual form), fcc Ir and O₂ molecules.", "The BaIrO₃ in the mixture lies 11 meV per atom below a measured form, which is in space group C2/m (COD 4124001).", "The relaxed crystal is itself among the listed phases, one built by analogy with a form of Ba₄NdIr₃O₁₂.", "Its Fermi level lies about 0.8 eV below a gap of about 1.5 eV, with 3 holes between them for every 20 atoms."]}, "run_times": {"relaxation_and_ground_state": ["The learned potential PET-MAD, first guess at the structure, which DFT may not use (20 atoms): 13 s on 4 vCPUs (AMD EPYC).", "Our DFT code, r²SCAN single point, 8 runs (20 atoms): from 11 s (108 k-points, light settings) to 36 s (108 k-points, spin-polarised, light settings) on 4 vCPUs (AMD EPYC), summing to 2.9 min.", "Our DFT code, r²SCAN single point, 2 runs (spin-polarised): 21 s (40 atoms, 54 k-points, light settings) and 21 s (20 atoms, 392 k-points) on 16 vCPUs (AMD EPYC).", "Our DFT code, r²SCAN relaxation (20 atoms, 196 k-points, spin-polarised, 5 steps): 27 s on 16 vCPUs (AMD EPYC).", "Our DFT code, r²SCAN single point with band energies, 2 runs (20 atoms, 392 k-points, spin-polarised): 21 s (bands at 8 k-points) and 33 s (bands at 98 k-points) on 16 vCPUs (AMD EPYC).", "Our DFT code, r²SCAN single point with density of states (20 atoms, 64 k-points, 512-point k-mesh for the density of states, spin-polarised): 20 s on 16 vCPUs (AMD EPYC).", "Our DFT code, r²SCAN+SOC single point with density of states (20 atoms, 64 k-points, 512-point k-mesh for the density of states): 47 s on 16 vCPUs (AMD EPYC).", "Together these used 63 vCPU-minutes."]}}